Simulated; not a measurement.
{"formula": "Ag3Au4In", "space_group": "I4/mmm", "property": "Mössbauer parameters", "of": {"nucleus": "197Au"}, "method": {"name": "r²SCAN", "program": "dft", "known_error": "Those of linear gold(I) were 11 to 38% too small, and those of square-planar gold(III) up to 1.9 mm/s off, most of all where the measured one is near zero."}, "notes": ["Spin–orbit coupling is left out, which can move the gradients at and beside Au and In. In our tests it moved some heavy elements' by next to nothing, and Bi's in Bi₂Se₃ by over half.", "Where the asymmetry is near 1, the signs and Vzz's axis say little."], "values": {"sites": {"Au": {"isomer_shift_mm_per_s": null, "quadrupole_splitting_mm_per_s": 0.62, "Vzz_1e21_V_per_m2": 5.08, "asymmetry": 0.98}}}, "structure": {"cell": {"a": 4.187, "c": 16.319}, "sites": [["Ag", "2a", 0, 0, 0], ["Ag", "4e", 0, 0, 0.2483], ["Au", "8g", 0, 0.5, 0.1261], ["In", "2b", 0, 0, 0.5]], "relaxed_in": "r²SCAN", "starting_structure": "a calculated one from the Alexandria database"}, "ground_state": {"method": "r²SCAN", "program": "dft", "energy_above_hull_meV_per_atom": 19, "magnetic_order": "none"}, "notes_on_the_results": {"notes": ["The parameters are for atoms at rest. Velocities are for the γ ray of 77.3 keV. The splitting has the sign of eQVzz, for the ground level's tabulated quadrupole moment Q of +547 mb (Stone, IAEA, INDC(NDS)-0833, 2021).", "At Au the isomer shift comes out as +0.82 mm/s.", "At Au the asymmetry is so near 1 that the quadrupole splitting and Vzz have no sign.", "By Löwdin's projections in the DFT code, Au's d orbitals hold 9.76 electrons, and dxy + dx²−y² − (dxz + dyz)/2 − dz² is −0.02, with z along the axis of Vzz. These counts move charge from anions to cations, so they compare only between sites with like neighbours, and to about 0.03 electron. A positive imbalance makes Vzz more positive, but uneven p orbitals, which aren't counted, often outweigh it.", "The isomer shift is against a source in Pt, from the density at the nucleus by a straight line that is fitted to the measured shifts of 12 sites. It misses those by nearly a fifth of their range, so the shift isn't given as a value."]}, "run_times": {"this_property": ["r²SCAN single point with electric field gradients (8 atoms, 3,087 k-points): 2.0 min on 4 vCPUs (Intel Xeon).", "r²SCAN single point with electric field gradients on a coarser k-mesh as a check (8 atoms, 1,600 k-points): 28 s on 4 vCPUs (Intel Xeon).", "r²SCAN single point (8 atoms, 576 k-points): 22 s on 4 vCPUs (AMD EPYC).", "Together these used 11 vCPU-minutes."]}}